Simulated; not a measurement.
{"formula": "AuIn6Bi2", "space_group": "P2/m", "property": "relaxed structure and formation energy", "method": {"name": "r²SCAN+rVV10", "program": "dft"}, "notes": ["The values with spin–orbit coupling rest on a further run, with no atom moved. All the others leave it out.", "The hull is built from a list of measured and predicted phases of these elements, in the same method. Most of those were relaxed by a learned potential and then loosely by DFT, which in a few left the potential's cell as it was.", "In our tests the cohesive energies of 22 transition metals missed by 0.4 eV per atom on average, and a compound carries its elements' errors in proportion.", "Without spin–orbit coupling, which lowers free atoms of Tl, Pb, Bi and Po, the cohesive energy is too high.", "The states at the Fermi level are averaged over about 0.1 eV.", "A label such as In1 counts that element's sites, in the structure's order.", "The formation energy is relative to fcc Au, fcc In and rhombohedral Bi.", "Our list of phases has no other structure of this formula, so none was compared."], "structure": {"cell": {"a": 7.64, "b": 4.605, "c": 8.473, "beta": 120.44}, "sites": [["Au", "1a", 0, 0, 0], ["In", "2m", 0.281, 0, 0.8742], ["In", "2m", 0.3963, 0, 0.2991], ["In", "2n", 0.0475, 0.5, 0.2199], ["Bi", "2n", 0.2981, 0.5, 0.6378]], "relaxed_in": "r²SCAN+rVV10", "before_relaxation": {"source": "a calculated one from the Alexandria database", "space_group": "P2/m", "cell": {"a": 7.852, "b": 4.803, "c": 7.872, "beta": 113.08}, "sites": [["Au", "1a", 0, 0, 0], ["In", "2m", 0.2986, 0, 0.8677], ["In", "2m", 0.3519, 0, 0.3018], ["In", "2n", 0.0097, 0.5, 0.2216], ["Bi", "2n", 0.3254, 0.5, 0.6233]]}}, "values": {"formation_energy_eV_per_atom": -0.043, "energy_above_hull_meV_per_atom": 73, "cohesive_energy_eV_per_atom": 2.8, "band_gap_eV": 0.0, "states_at_fermi_level_per_eV_per_atom": 0.36, "unenhanced_sommerfeld_coefficient_mJ_per_K2_per_mol_of_atoms": 0.86, "density_g_per_cm3": 8.42, "volume_Å3_per_atom": 28.56, "magnetic_order": "none", "formation_energy_with_spin_orbit_eV_per_atom": -0.043, "band_gap_with_spin_orbit_eV": 0.0, "states_at_fermi_level_with_spin_orbit_per_eV_per_atom": 0.38, "dimensions_of_bonding": 3, "is_polar": false, "nearest_neighbours_Å": {"Au–In": 2.8, "In–Bi": 3.06}, "neighbours": {"Au": "8 In (2 at 2.80, 2 at 2.84 and 4 at 2.87 Å) [cube]", "In1": "1 Au at 2.84 Å, 5 In at 2.92 to 3.45 Å and 2 Bi at 3.10 Å", "In2": "1 Au at 2.80 Å, 5 In at 2.94 to 3.45 Å and 2 Bi at 3.13 Å", "In3": "2 Au at 2.87 Å, 2 Bi at 3.06 and 3.41 Å and 5 In (2 at 3.19, 2 at 3.32 and 1 at 3.42 Å)", "Bi": "6 In at 3.06 to 3.41 Å"}, "shortest_distances_of_other_pairs_Å": {"Bi–Bi": 3.93}, "lowest_mixture_of_other_formulas": [{"formula": "InBi", "space_group": "F-43m", "share_of_atoms": 0.444, "formation_energy_eV_per_atom": -0.04, "structure_is_from": "the Materials Project"}, {"formula": "AuIn2", "space_group": "Fm-3m", "share_of_atoms": 0.333, "formation_energy_eV_per_atom": -0.295, "structure_is_from": "the Materials Project"}, {"formula": "In", "share_of_atoms": 0.222}], "energy_above_that_mixture_meV_per_atom": 73}, "notes_on_the_results": {"notes": ["DFT reaches this structure both by itself and after a learned potential has taken the relaxation's first steps. No distortion of lower symmetry was looked for, except any that an order of spins or orbitals brings, so the crystal may be unstable against one.", "The InBi in the mixture lies 13 meV per atom below a measured form, which is in space group P4/nmm (COD 9008957).", "No moments survive from a start with parallel spins."], "on_the_method": {"known_error": "On compounds with a large volume per atom in our tests, it missed measured formation enthalpies by 0.06 eV per atom and volumes by 1.7% on average. Its competing phases and elements may have used any of our builds. Put on one zero, their energies agreed within 0.13 meV per atom in nine of ten, but about one magnetic run in fifty ended in another state."}}, "run_times": {"relaxation_and_ground_state": ["The learned potential PET-MAD, first guess at the structure, which DFT may not use (9 atoms): 14 s on 4 vCPUs (AMD EPYC).", "r²SCAN+rVV10 single point, 3 runs (9 atoms): from 29 s (120 k-points, light settings) to 37 s (36 k-points, spin-polarised) on 4 vCPUs (Intel Xeon), summing to 1.7 min.", "r²SCAN+rVV10 single point, 2 runs (9 atoms): 7 s (120 k-points, spin-polarised, light settings) and 9 s (378 k-points) on 16 vCPUs (AMD EPYC).", "r²SCAN+rVV10 relaxation, 4 runs (9 atoms): from 12 s (60 k-points, 7 steps) to 26 s (378 k-points, 6 steps) on 16 vCPUs (AMD EPYC), summing to 64 s.", "r²SCAN+rVV10 single point with band energies (9 atoms, 180 k-points, bands at 256 k-points): 26 s on 16 vCPUs (AMD EPYC).", "r²SCAN+rVV10 single point with density of states (9 atoms, 80 k-points, 640-point k-mesh for the density of states): 9 s on 16 vCPUs (AMD EPYC).", "r²SCAN+rVV10+SOC single point with density of states (9 atoms, 80 k-points, 640-point k-mesh for the density of states): 47 s on 16 vCPUs (AMD EPYC).", "Together these used 51 vCPU-minutes."]}}